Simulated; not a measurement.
{"formula": "Y2S3", "space_group": "Pnma", "property": "point defect", "of": {"defect": "Fe on Y's site", "site": ["Y", "4c", 0.0099, 0.25, 0.1869]}, "method": {"name": "r²SCAN supercell at one k-point, searched from several starting structures in PBEsol, corrected for its size, and set against HSE06's band edges", "program": "VASP 6.6.1, with our DFT code for the band edges and the permittivity, and pydefect 0.10.1 for the correction", "known_error": "Twenty-nine levels of Ti to Cu, nearly all in tetrahedral semiconductors, were 0.2 eV from measured ones on average, but both in gaps of over 3.5 eV were 0.8 too high; formation energies were 0.5 eV off for Schottky and Frenkel pairs, nearly all in halides, and a like calculation of neutral oxygen vacancies was 0.8 eV off."}, "notes": ["The remaining notes are on the crystal's structure and ground state.", "A real form can lie above another if it is made at high pressure or temperature. DFT can also misrank two forms, as r²SCAN puts rutile above anatase, and hcp Co above bcc."], "caution": "Some of these results are doubtful; see the notes after them.", "structure": {"cell": {"a": 10.638, "b": 3.872, "c": 10.512}, "sites": [["Y", "4c", 0.0099, 0.25, 0.1869], ["Y", "4c", 0.1916, 0.25, 0.5046], ["S", "4c", 0.1188, 0.25, 0.9445], ["S", "4c", 0.273, 0.25, 0.1949], ["S", "4c", 0.4535, 0.25, 0.8729]], "relaxed_in": "r²SCAN", "starting_structure": "a calculated one from the Materials Project"}, "values": {"host_band_gap_eV": 1.45, "stable_charges": [2, 0, -1], "transition_levels": [{"charges": "+2/0", "above_valence_band_eV": 0.24, "below_conduction_band_eV": 1.22}, {"charges": "0/-1", "above_valence_band_eV": 0.95, "below_conduction_band_eV": 0.5}], "formation_energy_with_fermi_level_at_valence_band_top_eV": {"+3": 1.11, "+2": 1.1, "+1": 1.71, "0": 1.58, "-1": 2.53, "-2": 4.64}, "formation_energy_with_fermi_level_in_mid_gap_eV": 1.58, "growth_for_these_energies": {"favours_the_defect": "most", "chemical_potentials_from_elements_at_0_K_eV": {"Fe": -0.79, "Y": -5.41}, "in_equilibrium_with": ["solid Fe₄S₅ from Alexandria", "solid FeS₂ from the Materials Project"]}, "unpaired_electrons": {"+2": 3, "0": 5, "-1": 4}, "capture_of_a_carrier": {"charge_before": 2, "captures": "electron", "zero_phonon_line_eV": 0.85, "relaxation_energy_eV": 0.51, "mean_phonon_energy_meV": 28, "huang_rhys_factor": null, "classical_barrier_to_nonradiative_capture_eV": 0.06, "emission_peak_if_radiative_eV": null, "emission_width_at_300_K_eV": null}}, "ground_state": {"method": "r²SCAN", "program": "our DFT code", "energy_above_hull_meV_per_atom": 17, "magnetic_order": "none"}, "notes_on_the_results": {"notes": ["Charges from +3 to −3 were calculated, in a supercell of 60 atoms whose images lie 10.5 Å apart. There, at one mean-value k-point, away from Γ, VASP relaxed 43 defect structures with PBEsol, and then, with r²SCAN, the best at each charge that the defect held. A relaxation stops, often at its first step in the second functional, once it is predicted to gain under 4 meV more in the first or 8 meV in the second, and that gain is counted. One that runs out of steps may have up to 50 meV left. The size correction (after Kumagai and Oba) uses a static permittivity of 16.5 to 18.2 by axis. Of two sites it is on the one that is lowest at a charge of −1, by 0.10 eV in PBEsol. Its other charges were started only there, and on another site its levels may differ.", "Aligned by the mean electrostatic potential, HSE06's valence-band top lies 0.37 eV below r²SCAN's, and its conduction-band bottom 0.08 eV above r²SCAN's, whose gap is 1.00 eV with the supercell's settings. Unless it is said below, a deep level stays put while those edges move, so its depth changes by that edge's shift.", "The level (+2/0) takes more than one electron at once (negative U), and there the charge +1 lies 0.37 eV higher.", "At a charge of −1, with four unpaired electrons and 91% of the atoms' spin on one Fe, it has 5 S at 2.29 to 2.64 Å, where Y had 7 S at 2.74 to 2.81 Å (of which 2 S are now 3.36 Å away), and lies 0.6 Å off the site. At a charge of 0, with five unpaired electrons and 83% of the atoms' spin on one Fe, it has 5 S at 2.23 to 2.57 Å, where Y had 7 S at 2.74 to 2.81 Å (of which 2 S are now 3.45 to 3.48 Å away), and lies 0.7 Å off the site. At a charge of +2, with three unpaired electrons and 90% of the atoms' spin on one Fe, it has 6 S at 2.27 to 2.96 Å, where Y had 7 S at 2.74 to 2.81 Å (of which 1 S is now 3.54 Å away), and lies 0.6 Å off the site, and one S atom has moved 1.1 Å towards the defect's site, and two S have formed a bond of 2.07 Å.", "At a charge of +2 the defect can capture an electron from the conduction-band bottom, which frees 0.85 eV. The atoms then move, by 11.5 amu^½ Å in mass-weighted distance, and give 0.51 eV to phonons, so the emission peaks at 0.34 eV. Of that relaxation, 0.14 eV is the correction for the cell's size, mostly for the ions' polarisation beyond it. The motion and its forces are only those within the cell. By the forces that set off that motion, the phonons' mean energy is 28 meV, and so the Huang–Rhys factor is 18. That makes the band 0.28 eV wide at half its height in the cold, and 0.40 eV at 300 K. The two states' parabolas cross 0.06 eV up, which is the classical barrier to capture without light. Any error in HSE06's gap passes into these energies. This capture is at the level (+2/+1), 0.60 eV above the valence-band top and 0.85 eV below the conduction-band bottom. That isn't among the levels above, since the state at a charge of +1 misses being stable by 0.37 eV where it comes nearest. In that state, with four unpaired electrons and 85% of the atoms' spin on one Fe, it has 4 S at 2.32 to 2.39 Å, where Y had 7 S at 2.74 to 2.81 Å (of which 3 S are now 3.06 to 3.28 Å away), and lies 0.6 Å off the site. Stiff modes rule the phonons' mean energy, and far softer ones the atoms' motion, so that Huang–Rhys factor can't be trusted. This isn't the light of a transition within Fe's own d or f shells, which wasn't calculated. By these energies so much of what the capture frees goes to phonons that it would hardly give light, so its peak and width are only for information. In our tests in GaN, this method's emission peaks were 0.15 to 0.9 eV too low.", "Where Fe has a partly filled d or f shell, its levels are less sure, since r²SCAN misplaces such a shell. That near the valence-band top, and at so high a charge, (+2/0) may not lie in the gap at all, given the error of the correction for the cell's size.", "With the Fermi level at the valence-band top, the formation energy is 8.25 eV at a charge of −3. By these runs that charge is never stable, and in a larger cell the defect may not keep it.", "At a charge of +3 and −2, where it isn't stable, the last carriers may be the band's own, which only so small a cell holds near the defect. The level (+2/0) lies inside r²SCAN's own valence band, and would leave the gap if it moved with that edge to HSE06's. Only the nearest neighbours are listed, so longer bonds may be left out.", "The remaining notes are on the crystal's structure and ground state.", "The crystal lies 17 meV per atom above another structure of this formula, one built by analogy with a form of Tm₂S₃, in space group Ia-3.", "Another structure of this formula, a measured one (COD 4030479) in space group P2_1/m, lies 7 meV per atom below the crystal.", "At its size, the gap in r²SCAN is typically 20 to 40% too narrow, by our tests, and can be under half the real one."]}, "run_times": {"this_property": ["Our DFT code, r²SCAN single point (20 atoms, 24 k-points): 11 s on 4 vCPUs (Intel Xeon).", "Our DFT code, HSE06 single point (20 atoms, 32 k-points): 57 s on 32 vCPUs (Intel Xeon).", "Our DFT code, r²SCAN single point with band energies (20 atoms, 48 k-points, bands at 4 k-points): 18 s on 4 vCPUs (Intel Xeon).", "Our DFT code, r²SCAN DFPT Γ-point phonons, permittivity and Born charges with their ground state (20 atoms, 72 k-points, further k-points of its own for the field's response): 2.7 min on 16 vCPUs (AMD EPYC).", "pydefect, finite-size charge corrections, 49 runs: 2 to 4 s each on 4 vCPUs, summing to 2.4 min.", "Its runs, timed or not, include those on the perfect crystal, and any on an element, but not those behind its hull of competing phases."]}}